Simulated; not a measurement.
{"step": "SiCH3* → CH3* + Si*", "covered_by": "C*, 14 in the cell, or 12.5 a nm²", "face": "Mo(110)", "about": "Part of a network of reactions for the thermal atomic layer deposition of Mo on itself. The slab was cut from the crystal at rev-vdW-DF2's lattice (a = 3.149 Å), and is 6.7 Å thick, with its lowest 50% of atoms held. In rev-vdW-DF2's tests of this slab with Cl, CO and an adatom, a finer k-mesh than the energies' moved an energy of adsorption by up to 0.03 eV (1.5%), a wider cell (where the site was the same) by 0.02 eV (0.8%), and more held layers by 0.02 eV (0.9%), where the percentages are of those energies' mean size. ", "method": "Plane-wave PAW DFT in our DFT code. rev-vdW-DF2 made the structures and vibrations, from starts that learned potentials proposed, and r²SCAN+rVV10, optB88-vdW and RPBE are single points on those structures. optB88-vdW is close kin to rev-vdW-DF2, so their agreement shows little. RPBE has no dispersion, so it binds large fragments too weakly, to the slab and to each other. A star marks what is adsorbed. Energies are electronic, with no zero-point energy unless they say so. PET-MAD ran with D3 dispersion. The slab is Mo64, with its lowest 32 atoms held, in a cell of 1.12 nm² by 25 Å, with a dipole correction. Its k-mesh is 2×2 shifted for structures and 3×3 for energies, which are extrapolated from a Gaussian smearing of 0.2 eV. Each energy had a search for lower electronic states. rev-vdW-DF2's also tested for a magnet, and the other methods have spin only where it found one. In a bond or a structure the slab's atoms are marked (s) and the layer's (l), and z is from the slab's highest atom under the layer alone. Atoms count as bonded within 1.22 times the sum of their covalent radii plus 0.1 Å, and hollows of different stacking aren't told apart. Wavenumbers are with the slab held still, so by the reduced mass the stretch of a bond to one of its atoms is too low, by up to about half where that atom is much the lighter. The layer is held still too, so the stretch of a heavy atom's bond to one of its light atoms can be several times too low. The layer's copies are spectators, and whatever the equation names is added to them. Every structure has that same count, which stay whole on the slab but are arranged anew, and its energy is taken against the layer alone, as its own search arranged it, which needn't be the lowest way. What is added can squeeze the spectators into the rest of a small cell, which can cost more than on a wide face at this coverage. Only a metal atom that is added, bare or in a complex, may bond to spectators, and not if one of its ligands is their like. Any other bond to one counts as another species, and so as another step. Whether such a layer would form, or last at a process's temperature, isn't tested here. Each reactant and product is at its lowest found, in a cell of its own with the whole layer.", "the_layer_alone_in_rev-vdW-DF2": {"copies_by_their_bonds": {"C to 5 Mo": 6, "C to 3 Mo": 5, "C to 4 Mo": 2, "C to 6 Mo": 1}, "copies_under_a_slab_atom": 5, "it_rebuilds_the_face": "It moves atoms of the slab by up to about 1.6 Å."}, "search": "The learned potential PET-MAD began 36 scans and 80 guesses with the bonds half made, tried tops in 96 further arrangements of the spectators, and refined the lowest. DFT tried 2 of its lowest paths, and a lower one may exist. Moves between sites, of the spectators too, are taken to be faster than the step.", "known_errors": ["Against 15 barriers of small molecules on Ru, Rh, Ir and NiAl, derived from measurements (three are those of functionals that match molecular beams, one of them RPBE), the mean absolute error was 0.41 eV (46% of the mean size) in rev-vdW-DF2, 0.50 (55%) in r²SCAN+rVV10, 0.35 (39%) in optB88-vdW and 0.16 (18%) in RPBE. On average rev-vdW-DF2 put the 7 from the gas 0.56 eV (77%) too low, the 5 splittings on the surface 0.29 eV (31%) too low and the 3 recombinations 0.28 eV (22%) too high. In rev-vdW-DF2, 29 differences between them of over 0.2 eV (0.87 on average) were 58% off, and 86% had the right sign. So rev-vdW-DF2 missed our pass mark (0.2 eV and 25%, with differences under 50% off and 85% right in sign). RPBE met it. Trends between faces are barely tested. No measured case had a halogen, a precursor or a large ligand, or was on Mo or a silicide.", "That check is of clean faces. Among spectators only two values were checked, water's binding among O on Ru and CO's barrier to burning among O on Rh (with 0.44 of a layer, against the measured 0.5), and the mean absolute error was 0.18 eV (20% of the mean size) in rev-vdW-DF2, 0.33 (37%) in r²SCAN+rVV10, 0.18 (21%) in optB88-vdW and 0.27 (30%) in RPBE. These are too few for a pass.", "A lower arrangement may exist. A fragment that is no step's reactant has seldom had such a start.", "Of 161 random states and tops on covered faces, a search twice as long from another seed found one lower by over 0.1 eV for 29 (18%), by 1.12 eV at most, and only a higher one for 25. It found one for 1 of the 2 that had none.", "In 14 random cases with no spin in the narrower cells, VASP's r²SCAN+rVV10 gave the saddles' heights over their two ends within 0.008 eV of this program's on average (1.0% of their mean size), and 0.04 eV at worst."], "outcome": "The top is a saddle that was converged on DFT's forces, with a negative curvature along its mode. DFT relaxations from its two sides gave the structures before and after it. Those could stop at 0.05 eV/Å, so either may be a shelf and no true minimum.", "top_above_the_reactants_eV": {"covered": {"rev-vdW-DF2": 1.63, "r²SCAN+rVV10": 1.85, "optB88-vdW": 1.79, "RPBE": 2.12, "range": "0.49 eV, 27% of their mean size (0.22 eV without RPBE)"}, "clean": {"rev-vdW-DF2": 1.19, "r²SCAN+rVV10": 1.3, "optB88-vdW": 1.23, "RPBE": 1.48}}, "top_above_the_products_eV": {"covered": {"rev-vdW-DF2": 2.13, "r²SCAN+rVV10": 2.38, "optB88-vdW": 2.36, "RPBE": 2.59, "range": "0.46 eV, 19% of their mean size (0.25 eV without RPBE)"}, "clean": {"rev-vdW-DF2": 1.23, "r²SCAN+rVV10": 1.34, "optB88-vdW": 1.2, "RPBE": 1.14}}, "reaction_energy_eV": {"covered": {"rev-vdW-DF2": -0.5, "r²SCAN+rVV10": -0.53, "optB88-vdW": -0.57, "RPBE": -0.48, "range": "0.09 eV, 17% of their mean size (0.07 eV without RPBE)", "signs": "agree"}, "clean": {"rev-vdW-DF2": -0.04, "r²SCAN+rVV10": -0.04, "optB88-vdW": 0.03, "RPBE": 0.34}}, "rise_of_the_top_from_the_clean_face_eV": {"r²SCAN+rVV10": 0.18, "optB88-vdW": 0.27, "RPBE": 0.56, "signs": "agree"}, "rates": {"about": "By transition-state theory, at kT/h over the highest in free energy of the top and the two sides, with no tunnelling, diffusion or count of equivalent paths. Where two fragments meet, a constant is per site, and is to be multiplied by both coverages. The adsorbate's atoms vibrate harmonically on a rigid slab, with imaginary modes and those under 50 cm⁻¹ raised to that, which understates the entropy of what is loosely bound. They leave out the layer's own vibrations and the entropy of its arrangements.", "°C": [200, 300, 400], "forward": {"rev-vdW-DF2_zero_point_change_to_the_top_eV": -0.04, "rev-vdW-DF2_prefactor_over_the_top_at_300_°C_per_s": "2.5e+12", "log10_rate_constant_per_s": {"rev-vdW-DF2": [-4.5, -1.5, 0.6], "r²SCAN+rVV10": [-6.8, -3.5, -1.1], "optB88-vdW": [-6.3, -3.0, -0.7], "RPBE": [-9.7, -5.8, -3.1], "range": [5.2, 4.3, 3.7], "range_without_RPBE": [2.3, 2.0, 1.7]}}, "backward": {"rev-vdW-DF2_zero_point_change_to_the_top_eV": 0.0, "rev-vdW-DF2_prefactor_over_the_top_at_300_°C_per_s": "5.9e+12", "log10_rate_constant_per_s": {"rev-vdW-DF2": [-9.9, -5.9, -3.1], "r²SCAN+rVV10": [-12.6, -8.1, -5.0], "optB88-vdW": [-12.3, -7.9, -4.8], "RPBE": [-14.8, -10.0, -6.6], "range": [4.9, 4.1, 3.5], "range_without_RPBE": [2.7, 2.2, 1.9]}}}, "in_rev-vdW-DF2": {"apart": {"SiCH3*": "C to 1 Mo; H to 1 Mo; Si to 4 Mo", "CH3*": "C to 2 Mo; H to 1 Mo", "Si*": "Si to 4 Mo"}, "along_the_path": {"before": {"eV_against_the_top_on_the_structures_mesh": -0.16, "parting_C1–Si5_Å": 2.05, "bonded": "C to 2 Mo; H to 1 Mo; Si to 4 Mo"}, "top": {"eV_against_the_top_on_the_structures_mesh": 0.0, "parting_C1–Si5_Å": 2.46, "bonded": "C to 2 Mo; Si to 4 Mo"}, "after": {"eV_against_the_top_on_the_structures_mesh": -0.11, "parting_C1–Si5_Å": 2.91, "bonded": "C to 3 Mo; H to 1 Mo; Si to 4 Mo"}}, "at_the_top": {"bonds_to_the_slab_Å": {"C1–Mo(s)": [2.39, 2.5], "Si5–Mo(s)": [2.43, 2.47, 2.69, 2.72]}, "own_bonds_Å": {"C1–H2": 1.11, "C1–H3": 1.1, "C1–H4": 1.12}, "bader_charge_e": -0.68, "bader_charges_e": {"C1": -0.47, "H2": 0.04, "H3": 0.02, "H4": 0.01, "Si5": -0.27}, "work_function_eV": {"the_layer_alone": 4.42, "with_it": 4.54}, "wavenumbers_cm-1": "207i 137 207 265 307 338 376 519 678 1200 1282 1388 2749 2840 2967", "to_the_nearest_spectators_Å": ["H2–C(l) 2.76", "H4–C(l) 2.89", "H2–C(l) 3.16"], "structure_Å": "C1 0.00 0.00 1.29; H2 0.58 0.92 1.09; H3 0.46 -0.47 2.17; H4 -0.99 0.41 1.63; Si5 -0.41 -2.41 1.02; Mo(s) -2.02 -0.82 0.07; Mo(s) 0.64 -0.77 -0.88; Mo(s) -1.23 -3.06 -1.45; Mo(s) 1.44 -3.54 -0.09; C(l) 2.00 0.77 -1.27; C(l) -3.47 0.58 0.17; C(l) 2.10 3.42 -0.10"}}, "doubts": ["Some of these results are doubtful; see the notes after them."], "notes_on_the_results": {"doubts": ["SiCH3*, with the layer, moves an atom of the slab by about 1.85 Å, so it doesn't simply lie on the face as that was cut.", "CH3*, with the layer, moves an atom of the slab by about 2.16 Å, so it doesn't simply lie on the face as that was cut.", "In rev-vdW-DF2 1 of 2 starts of CH3* didn't stay as they were. The lowest of those moved an atom of the surface by 2.2 Å, 0.05 eV below the given state, which may be short-lived.", "Si*, with the layer, moves an atom of the slab by about 1.71 Å, so it doesn't simply lie on the face as that was cut.", "The top, with the layer, moves an atom of the slab by about 1.77 Å, so it doesn't simply lie on the face as that was cut.", "In rev-vdW-DF2 the minimum just after the top is shallow, and lies about 2.02 eV above the products' own states. The way on from there wasn't followed, so the barrier may be too low."]}, "run_times": ["a search for a fragment's layers with the learned potential PET-MAD (82 atoms): 2,179 s on 16 vCPUs (AMD EPYC).", "anneals by molecular dynamics, and relaxations with a learned potential, and not DFT (78 atoms): 85 s on one shared H100.", "relaxations with a learned potential, and not DFT (78 atoms): 1 s on one shared H100.", "rev-vdW-DF2 relaxation of a slab in our DFT code, 5 runs (78 atoms): 57 to 179 s each on 16 vCPUs (AMD EPYC, Intel Xeon).", "rev-vdW-DF2 single point on a slab in our DFT code, with a search for lower electronic states, 6 runs (78 to 83 atoms): 27 to 829 s each on 16 vCPUs (AMD EPYC, Intel Xeon).", "a search for a fragment's poses with the learned potential PET-MAD (69 atoms): 73 s on 16 vCPUs (AMD EPYC).", "a search for a step's saddles with the learned potential PET-MAD, 2 runs (69 to 83 atoms): 840 to 1,328 s each on 16 vCPUs (Intel Xeon).", "a search for a fragment's poses among spectators with the learned potential PET-MAD (83 atoms): 597 s on 16 vCPUs (AMD EPYC).", "rev-vdW-DF2 search for a saddle and its ends in our DFT code, with the learned potential PET-MAD choosing the steps (83 atoms): 1,496 s on 16 vCPUs (Intel Xeon).", "r²SCAN+rVV10 single point on a slab in our DFT code, with a search for lower electronic states, 3 runs (78 to 83 atoms): 332 to 449 s each on 16 vCPUs (AMD EPYC, Intel Xeon).", "optB88-vdW single point on a slab in our DFT code, with a search for lower electronic states, 3 runs (78 to 83 atoms): 64 to 84 s each on 16 vCPUs (AMD EPYC).", "RPBE single point on a slab in our DFT code, with a search for lower electronic states, 3 runs (78 to 83 atoms): 43 to 148 s each on 16 vCPUs (AMD EPYC, Intel Xeon).", "rev-vdW-DF2 force constants of an adsorbate by finite differences in our DFT code (83 atoms): 724 s on 16 vCPUs (Intel Xeon)."]}